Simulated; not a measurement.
{"step": "Sc(Me-amd)3* → Sc(Me-amd)2* + Me-amd*", "abbreviations": {"Me-amd": "N,N'-dimethylacetamidinate, C4H9N2"}, "face": "ScSi(010)", "about": "Part of a network of reactions for the thermal atomic layer deposition of ScSi on itself. The slab was cut from the crystal at rev-vdW-DF2's lattice (a = 3.975, b = 9.870, c = 3.658 Å), and is 7.6 Å thick, with its lowest 50% of atoms held and Sc and Si outermost. In rev-vdW-DF2 it had the lowest surface energy of 26 endings of 9 low-index faces that aren't polar, each in its smallest cell, at chemical potentials midway between those of the film's equilibria with its two neighbouring solids. In rev-vdW-DF2's tests of this slab with Cl, CO and an adatom, a finer k-mesh than the energies' moved an energy of adsorption by up to 0.01 eV (0.6%), a wider cell (where the site was the same) by 0.007 eV (0.3%), and more held layers by 0.02 eV (1.1%), where the percentages are of those energies' mean size. Its low work function can bring the program's warning of density in the vacuum, but 7.5 Å more vacuum moved the energies of HN(CH₃)₂, CH₃ and Br by at most 0.001 eV (0.1% of their binding).", "method": "Plane-wave PAW DFT in our DFT code. rev-vdW-DF2 made the structures and vibrations, from starts that learned potentials proposed, and r²SCAN+rVV10, optB88-vdW and RPBE are single points on those structures. optB88-vdW is close kin to rev-vdW-DF2, so their agreement shows little, and RPBE has no dispersion, so it binds large fragments too weakly. A star marks what is adsorbed. Each fragment is alone in its cell on a clean face, where a film that grows is crowded and rough. Energies are electronic, with no zero-point energy unless they say so. The slab is Sc44Si44, with its lowest 44 atoms held, in a cell of 1.60 nm² by 27.5 Å, with a dipole correction. Its k-mesh is 2×2 shifted for structures and 2×2 shifted for energies, which are extrapolated from a Gaussian smearing of 0.2 eV. Each energy had a search for lower electronic states. rev-vdW-DF2's also tested for a magnet, and the other methods have spin only where it found one. Wavenumbers are with the slab held still, so by the reduced mass the stretch of a bond to one of its atoms is too low, by up to about half where that atom is much the lighter. Reactants and products are each at their lowest found, and apart, from runs that aren't among those timed here. For a metal complex that any cycle doses, a whole silane, H2, O2, O3 and N2O, that is only among the forms in which it lands from the gas. Free molecules and solids were relaxed in rev-vdW-DF2 too, in cells and meshes of their own, and each method has one cutoff for them and the slab. Atoms count as bonded within 1.22 times the sum of their covalent radii plus 0.1 Å, and hollows of different stacking aren't told apart.", "search": "The learned potential PET-MAD began 32 scans, and refined the lowest, which it also tried at 24 other places. Another learned potential climbed from 32 copies of the lowest tops. DFT tried 2 of the lowest paths, and a lower one may exist. Moves between sites and conformers are taken to be faster than the step. One calculator jumped between all these structures, which is the likely cause of any warning on its trajectory's energy.", "known_errors": ["Against 15 barriers of small molecules on Ru, Rh, Ir and NiAl, derived from measurements (three are those of functionals that match molecular beams, one of them RPBE), the mean absolute error was 0.41 eV (46% of the mean size) in rev-vdW-DF2, 0.50 (55%) in r²SCAN+rVV10, 0.35 (39%) in optB88-vdW and 0.16 (18%) in RPBE. On average rev-vdW-DF2 put the 7 from the gas 0.56 eV (77%) too low, the 5 splittings on the surface 0.29 eV (31%) too low and the 3 recombinations 0.28 eV (22%) too high. In rev-vdW-DF2, 29 differences between them of over 0.2 eV (0.87 on average) were 58% off, and 86% had the right sign. So rev-vdW-DF2 missed our pass mark (0.2 eV and 25%, with differences under 50% off and 85% right in sign). RPBE met it. Trends between faces are barely tested. No measured case had a halogen, a precursor or a large ligand, or was on Mo or a silicide.", "In all 26 whole reactions that were checked against tabulated enthalpies (of metal halides, carbonyls and RuO₄), all four methods put the way from the gaseous precursor to the film too far uphill, by a mean 1.6 to 1.9 eV a molecule (47% to 57% of the mean size). Their spread doesn't show this error, and how it's shared among the steps is unknown.", "A random 162 steps were searched again on PET-MAD alone, about three times as hard and from another seed. In rev-vdW-DF2 its top was over 0.1 eV lower (about 14% of a typical barrier) in 24, and that much higher in 11. Only 10 of the lower ones were converged saddles that lead to the products, and those were at most 0.5 eV lower.", "As a test of the program alone, VASP made r²SCAN+rVV10 single points on the same structures for 1099 steps of smaller fragments without spin. Its barriers differed from our DFT code's by a mean 0.004 eV (0.6% of their mean size), and by at most 0.03."], "outcome": "The top is a saddle that was converged on DFT's forces, with a negative curvature along its mode. DFT relaxations from its two sides gave the structures before and after it. Those could stop at 0.05 eV/Å, so either may be a shelf and no true minimum. It's the highest point of a path of several stages, not all of which DFT followed.", "top_above_the_reactants_eV": {"rev-vdW-DF2": 0.88, "r²SCAN+rVV10": 0.92, "optB88-vdW": 0.85, "RPBE": 0.87, "range": "0.07 eV, 8% of their mean size (0.07 eV without RPBE)"}, "top_above_the_free_molecule_eV": {"rev-vdW-DF2": -3.17, "r²SCAN+rVV10": -3.31, "optB88-vdW": -3.46, "RPBE": 0.0, "range": "3.46 eV, 139% of their mean size (0.29 eV without RPBE)", "signs": "too near zero to tell"}, "reaction_energy_eV": {"rev-vdW-DF2": -0.8, "r²SCAN+rVV10": -0.72, "optB88-vdW": -0.76, "RPBE": -1.05, "range": "0.33 eV, 40% of their mean size (0.08 eV without RPBE)", "signs": "agree"}, "rates": {"about": "By transition-state theory, at kT/h over the highest in free energy of the top and the two sides, with no tunnelling, diffusion or count of equivalent paths. Where two fragments meet, a constant is per site, and is to be multiplied by both coverages. The adsorbate's atoms vibrate harmonically on a rigid slab, with imaginary modes and those under 50 cm⁻¹ raised to that, which understates the entropy of what is loosely bound.", "°C": [200, 300, 400], "forward": {"rev-vdW-DF2_zero_point_change_to_the_top_eV": -0.09, "rev-vdW-DF2_prefactor_over_the_top_at_300_°C_per_s": "6.4e+11", "log10_rate_constant_per_s": {"rev-vdW-DF2": [3.3, 4.8, 5.9], "r²SCAN+rVV10": [2.9, 4.5, 5.6], "optB88-vdW": [3.7, 5.1, 6.1], "RPBE": [3.5, 4.9, 6.0], "range": [0.8, 0.6, 0.5], "range_without_RPBE": [0.8, 0.6, 0.5]}}, "backward": {"rev-vdW-DF2_zero_point_change_to_the_top_eV": 0.0, "rev-vdW-DF2_prefactor_over_the_top_at_300_°C_per_s": "2.9e+11", "log10_rate_constant_per_s": {"rev-vdW-DF2": [-6.5, -3.4, -1.2], "r²SCAN+rVV10": [-6.0, -3.0, -0.9], "optB88-vdW": [-5.7, -2.7, -0.7], "RPBE": [-9.0, -5.5, -3.0], "range": [3.3, 2.8, 2.3], "range_without_RPBE": [0.8, 0.7, 0.5]}}, "from_the_gas": {"about": "Of an ideal gas that is trapped at every collision, and then either leaves or takes this step, on 15 sites a nm².", "collisions_per_site_and_s_at_10_Pa": [4700.0, 4200.0, 3900.0], "log10_chance_per_collision": {"rev-vdW-DF2": [0.0, 0.0, 0.0], "r²SCAN+rVV10": [0.0, 0.0, 0.0], "optB88-vdW": [0.0, 0.0, 0.0], "RPBE": [-11.2, -11.2, -11.2], "range": [11.2, 11.2, 11.2], "range_without_RPBE": [0.0, 0.0, 0.0]}}}, "in_rev-vdW-DF2": {"apart": {"Sc(Me-amd)3*": "Sc to 4 Sc and 1 Si; N to 1 Sc (×4)", "Sc(Me-amd)2*": "Sc to 4 Sc and 1 Si; N to 1 Sc (×4)", "Me-amd*": "N to 1 Sc (×2)"}, "along_the_path": {"before": {"eV_against_the_top_on_the_structures_mesh": -0.31, "parting_Sc1–N12_Å": 2.31, "bonded": "Sc to 4 Sc and 1 Si; N to 1 Sc (×5); C to 1 Sc"}, "top": {"eV_against_the_top_on_the_structures_mesh": 0.0, "parting_Sc1–N12_Å": 3.28, "bonded": "Sc to 4 Sc and 1 Si; C to 1 Sc (×3); N to 1 Sc (×5)"}, "after": {"eV_against_the_top_on_the_structures_mesh": -0.5, "parting_Sc1–N12_Å": 5.58, "bonded": "Sc to 4 Sc and 1 Si; N to 1 Sc (×5)"}}, "at_the_top": {"bonds_to_the_slab_Å": {"Sc1–Si(s)": [2.73], "Sc1–Sc(s)": [3.34, 3.38, 3.45, 3.5], "C2–Sc(s)": [2.78], "N6–Sc(s)": [2.32], "C7–Sc(s)": [2.64], "N12–Sc(s)": [2.32], "C17–Sc(s)": [2.8], "N21–Sc(s)": [2.14], "N27–Sc(s)": [2.14], "N42–Sc(s)": [2.3]}, "own_bonds_Å": {"C2–N6": 1.43, "N6–C7": 1.33, "C7–C8": 1.51, "C7–N12": 1.34, "N12–C13": 1.45, "Sc1–N21": 2.33, "C17–N21": 1.46, "Sc1–C22": 2.2, "N21–C22": 1.42, "C22–C23": 1.5, "Sc1–N27": 2.25, "C22–N27": 1.42, "N27–C28": 1.46, "Sc1–N36": 2.19, "C32–N36": 1.45, "Sc1–C37": 2.77, "N36–C37": 1.31, "C37–C38": 1.51, "Sc1–N42": 2.55, "C37–N42": 1.37, "N42–C43": 1.48}, "bader_charge_e": -1.57, "bader_charges_e": {"Sc1": 1.6, "C2": 0.31, "N6": -1.18, "C7": 0.97, "C8": -0.01, "N12": -1.2, "C13": 0.34, "C17": 0.32, "N21": -1.22, "C22": 0.45, "C23": 0.03, "N27": -1.21, "C28": 0.31, "C32": 0.36, "N36": -1.22, "C37": 0.99, "C38": 0.0, "N42": -1.21, "C43": 0.26}, "work_function_eV": {"clean": 2.94, "with_it": 2.34}, "d_band_centre_of_the_bonded_atoms_when_clean_eV": 1.38, "largest_move_of_a_slab_atom_Å": 0.4, "wavenumbers_cm-1": "42i 44 55 65 72 79 87 89 94 103 104 113 123 130 133 148 165 169 174 187 192 196 201 203 217 226 239 259 268 289 290 294 319 323 329 344 346 359 378 383 384 396 461 480 510 530 539 549 552 568 608 727 776 791 915 945 948 989 992 995 1007 1013 1039 1054 1071 1072 1074 1079 1082 1084 1090 1102 1115 1116 1132 1133 1142 1153 1224 1270 1314 1328 1331 1342 1343 1368 1379 1381 1387 1390 1404 1406 1410 1412 1413 1420 1424 1430 1431 1431 1433 1440 1442 1445 1445 1450 1462 1471 1472 1501 1534 2663 2768 2797 2799 2810 2811 2840 2852 2872 2886 2887 2894 2899 2900 2920 2922 2923 2942 2944 3000 3002 3005 3013 3033 3038 3042 3045", "structure_Å": "Sc1 0.00 0.00 2.29; C2 4.13 -2.98 2.53; H3 4.08 -3.27 3.60; H4 5.23 -2.99 2.28; H5 3.61 -3.79 1.97; N6 3.47 -1.74 2.23; C7 3.92 -0.61 2.79; C8 5.14 -0.55 3.67; H9 5.03 0.19 4.47; H10 6.01 -0.27 3.06; H11 5.36 -1.52 4.13; N12 3.24 0.49 2.42; C13 3.76 1.76 2.90; H14 3.63 1.89 3.99; H15 4.85 1.91 2.69; H16 3.24 2.57 2.38; C17 0.63 3.19 2.96; H18 1.39 3.59 2.27; H19 1.17 2.67 3.78; H20 0.10 4.06 3.38; N21 -0.27 2.31 2.22; C22 -1.24 1.66 3.02; C23 -1.80 2.36 4.23; H24 -2.44 3.22 3.92; H25 -1.01 2.75 4.88; H26 -2.42 1.69 4.83; N27 -2.09 0.83 2.24; C28 -3.02 0.01 3.02; H29 -3.86 0.61 3.44; H30 -3.46 -0.76 2.37; H31 -2.52 -0.51 3.87; C32 1.77 -1.21 4.93; H33 1.23 -1.39 5.88; H34 2.17 -0.19 4.97; H35 2.62 -1.90 4.89; N36 0.88 -1.33 3.79; C37 0.25 -2.46 3.55; C38 0.40 -3.67 4.44; H39 1.44 -3.76 4.77; H40 0.12 -4.59 3.91; H41 -0.23 -3.58 5.34; N42 -0.59 -2.47 2.47; C43 -1.79 -3.31 2.70; H44 -2.57 -2.99 1.99; H45 -1.59 -4.39 2.56; H46 -2.20 -3.17 3.72; Si(s) 0.16 0.03 -0.43; Sc(s) 2.87 -0.50 0.36; Sc(s) -2.53 0.65 0.15; Sc(s) -0.22 -2.59 0.20; Sc(s) 0.32 2.73 0.21; Sc(s) 5.04 -3.67 0.00"}}, "notes": ["Whatever has over nine atoms other than H is in a wider cell than the rest. Each energy is taken against its own cell's clean slab."], "run_times": ["a search for a fragment's poses with the learned potential PET-MAD (134 atoms): 4,236 s on 16 vCPUs (AMD EPYC).", "a search for a step's saddles with the learned potential PET-MAD (134 atoms): 2,892 s on 16 vCPUs (AMD EPYC).", "rev-vdW-DF2 search for a saddle and its ends in our DFT code, with the learned potential PET-MAD choosing the steps, 2 runs (134 atoms): 1,184 to 2,660 s each on 16 vCPUs (AMD EPYC).", "rev-vdW-DF2 relaxation of a slab in our DFT code (88 atoms): 95 s on 16 vCPUs (Intel Xeon).", "rev-vdW-DF2 single point on a slab in our DFT code, with a search for lower electronic states, 3 runs (88 to 134 atoms): 34 to 303 s each on 16 vCPUs (AMD EPYC).", "r²SCAN+rVV10 single point on a slab in our DFT code, with a search for lower electronic states, 2 runs (88 to 134 atoms): 167 to 173 s each on 16 vCPUs (AMD EPYC, Intel Xeon).", "optB88-vdW single point on a slab in our DFT code, with a search for lower electronic states, 2 runs (88 to 134 atoms): 49 to 155 s each on 16 vCPUs (AMD EPYC, Intel Xeon).", "RPBE single point on a slab in our DFT code, with a search for lower electronic states, 2 runs (88 to 134 atoms): 48 to 78 s each on 16 vCPUs (Intel Xeon).", "searches for saddles and their ends with a learned potential, and not DFT (134 atoms): 32 s on one shared H100.", "rev-vdW-DF2 force constants of an adsorbate by finite differences in our DFT code, 8 runs (134 atoms): 739 to 2,585 s each on 16 vCPUs (AMD EPYC, Intel Xeon)."]}